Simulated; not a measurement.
{"formula": "Cs2Ce2PuS6", "space_group": "C2/m", "property": "Bader charges", "method": {"name": "r²SCAN+rVV10, with Bader's analysis of the density", "program": "our DFT code", "known_error": "In our tests on over 100 crystals, our DFT code's and VASP's mean charges of an element differed by 0.01 e in the median, and by about 0.3 e at most, in perchlorates, where our DFT code's match a calculation with all the electrons."}, "notes": ["A Bader charge is not an oxidation state: in a salt it's usually smaller, and in an alloy it also counts how the atoms share the space.", "Our own script averages the atoms' charges, and gives any maximum of the density on a bond between two like atoms of a non-metal or metalloid to those atoms.", "Electrons between the atoms, as in an electride, count as an atom's unless the density has a maximum there.", "The values leave out spin–orbit coupling.", "The remaining notes are on the crystal's structure and ground state.", "r²SCAN leaves the 4f electron of trivalent Ce at the Fermi level, which can make an insulator a metal. A partly filled 4f shell has several states in r²SCAN, and a calculation can end in one that is up to 0.1 eV per atom above the lowest.", "A partly filled 5f shell has several states in r²SCAN, and a calculation can end in one that is up to 0.1 eV per atom above the lowest, with another gap and another ranking of the magnetic orders.", "r²SCAN+rVV10 can give a metal moments that are too large, or that the real one lacks, and can choose the wrong order."], "caution": "The crystal's structure or ground state is in some doubt; see the notes after the results.", "structure": {"cell": {"a": 7.16, "b": 12.441, "c": 8.462, "beta": 106.45}, "sites": [["Cs", "4g", 0, 0.1667, 0], ["Ce", "4h", 0, 0.3339, 0.5], ["Pu", "2c", 0, 0, 0.5], ["S", "4i", 0.2707, 0, 0.3212], ["S", "8j", 0.2244, 0.1674, 0.6788]], "relaxed_in": "r²SCAN+rVV10", "starting_structure": "a calculated one from the Alexandria database"}, "values": {"mean_charges_e": {"Cs": 0.82, "Ce": 1.95, "Pu": 1.87, "S": -1.23}, "mean_basin_volumes_Å3": {"Cs": 38.3, "Ce": 19.6, "Pu": 20.5, "S": 34.0}}, "ground_state": {"method": "r²SCAN+rVV10", "program": "our DFT code", "energy_above_hull_meV_per_atom": 12, "magnetic_order": "ferromagnetic", "kind_of_order_is_decided_in_this_method": false}, "notes_on_the_results": {"notes": ["The basins leave out 6% of the cell, where the density is under 0.001 electrons per bohr³.", "The remaining notes are on the crystal's structure and ground state.", "The ground state's moments on plutonium are the spins alone, without the orbital moments that spin–orbit coupling brings. The real moments on plutonium, and their order, may be quite different, or they may vanish.", "The magnetic order is undecided, since the lowest states are too close to rank with confidence.", "The ground state's Fermi level lies less than 0.1 eV below a gap of about 0.6 eV, with 1 hole between them for every 11 atoms. r²SCAN puts the filled 5f levels of plutonium too high and the empty ones too low, which can close a gap, and then makes its magnetic order unreliable."]}, "run_times": {"this_property": ["Our DFT code, r²SCAN+rVV10 single point with Bader charges (11 atoms, 288 k-points, spin-polarised): 4.0 min on 16 vCPUs (Intel Xeon)."]}}